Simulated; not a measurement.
{"formula": "CdMnInCl5", "space_group": "C2/c", "property": "magnetic ordering temperature, exchange couplings and magnons", "method": {"name": "r²SCAN+U+rVV10 (U = 1.7 eV on Mn) fit to collinear orders' energies, with a classical Monte Carlo", "program": "The DFT code and UppASD 6.0.2", "known_error": "On oxides and fluorides with a U it was mostly too low, and came within a quarter of the measured ordering temperature for 7 of 9 in our first test but only 1 of 11 in a second, where it gave 0.1 to 2 times the measured one, and it was far too high for a ferromagnetic iodide."}, "notes": ["The couplings are from the energies of collinear orders, with the relaxed crystal held. 16 runs were made, in cells of up to 32 atoms. The k-meshes have 12 to 24 points.", "The magnons are from linear spin-wave theory without anisotropy.", "The Curie–Weiss temperature is much rougher than an ordering temperature, and can have the wrong sign where couplings compete.", "A coupling's neighbours are the number of such pairs that an atom of its first site has, on average.", "With the same couplings, quantum spins S would have mean-field and Curie–Weiss temperatures (S + 1)/S times as large as these classical ones.", "With a U the couplings and magnons may still be too strong. Classical spins order too low, which can hide that in the temperature.", "The remaining notes are on the crystal's structure and ground state.", "In our tests on five chlorides and bromides, the gap in r²SCAN with a U was up to 1.5 eV too narrow.", "r²SCAN+U+rVV10 can choose the wrong magnetic order, or give one to a crystal that really has none."], "caution": "Some of these results are doubtful; see the notes after them.", "values": {"neel_temperature_K": 1.9, "mean_field_temperature_K": 2.9, "curie_weiss_temperature_K": -3.8, "model_keeps_the_order": true, "magnon_bandwidth_meV": 0.38, "fastest_magnon_speed_km_per_s": 0.21, "slowest_magnon_speed_km_per_s": 0.05, "mean_spins_with_what_they_induce_μB": {"Mn": 5.0}, "chief_couplings": [{"pair": "Mn–Mn", "distance_Å": 5.33, "neighbours": 2, "spins": "opposed", "J_meV": -0.16}, {"pair": "Mn–Mn", "distance_Å": 6.28, "neighbours": 2, "spins": "parallel", "J_meV": -0.05}, {"pair": "Mn–Mn", "distance_Å": 7.29, "neighbours": 4, "spins": "opposed", "J_meV": -0.12}, {"pair": "Mn–Mn", "distance_Å": 7.57, "neighbours": 2, "spins": "opposed", "J_meV": -0.02}, {"pair": "Mn–Mn", "distance_Å": 8.82, "neighbours": 2, "spins": "parallel", "J_meV": 0.02}, {"pair": "Mn–Mn", "distance_Å": 9.28, "neighbours": 2, "spins": "parallel", "J_meV": -0.02}]}, "structure": {"cell": {"a": 8.634, "b": 11.741, "c": 9.284, "beta": 111.14}, "sites": [["Cd", "4a", 0, 0, 0], ["Mn", "4e", 0, 0.3196, 0.25], ["In", "4e", 0, 0.6574, 0.25], ["Cl", "4e", 0, 0.9138, 0.25], ["Cl", "8f", 0.1228, 0.2039, 0.1114], ["Cl", "8f", 0.19, 0.4279, 0.4544]], "relaxed_in": "r²SCAN+U+rVV10 (U = 1.7 eV on Mn)", "starting_structure": "a calculated one from the Alexandria database"}, "ground_state": {"method": "r²SCAN+U+rVV10", "program": "dft", "energy_above_hull_meV_per_atom": 62, "magnetic_order": "antiferromagnetic"}, "notes_on_the_results": {"notes": ["They are fitted to E = −Σ J e·e over pairs of unit vectors, so a positive J favours parallel spins. There are 7 couplings, out to 9.3 Å, which take in those of longer bonds. Of the couplings, 1 is too small to tell from none, and taken as none. The fit has no separate term for one bond within that reach, at 9.23 Å, so its coupling is either missing or taken in by others. The fit misses the energies by 0.02 meV per spin, where those energies span 0.89 meV per spin. So large a misfit could hide weak couplings that matter, so the results are rough.", "All of one atom's couplings add up to: Mn +0.75 meV. In such a sum each counts as positive where it favours this order. In the model, parallel spins lie 0.86 meV per spin above this order, with the structure held.", "In the model this order is stable against every small turn, so no spiral, canting or other order lies lower."]}, "run_times": {"this_property": ["r²SCAN+U+rVV10 single point, 16 runs (spin-polarised): from 11 s (16 atoms, 24 k-points) to 42 s (32 atoms, 12 k-points) on 16 vCPUs, summing to 5.8 min.", "UppASD, classical Heisenberg Monte Carlo temperature scan with the model's ground state and spin waves (4 spins and 28 couplings per cell, supercells of some thousands of spins): 18 s on 16 vCPUs (Intel Xeon).", "Together these used 98 vCPU-minutes."]}}